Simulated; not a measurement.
{"material": "amorphous Sm₀.₉Ti₀.₁O₁.₅₅ on Si", "family": "amorphous insulators on silicon, germanium and other cubic channels", "design": {"channel": "Si", "host": "Sm", "guest": "Ti", "share": 0.1, "nitrogen": 0}, "what": "one cell of amorphous Sm₀.₉Ti₀.₁O₁.₅₅", "formula": "Sm34Ti4O59", "method": "Quenched from the melt with the learned potential PET-MAD, which also gave the vibrations, and relaxed with its cell in r²SCAN (our DFT code). The gap with vibrations is from one snapshot, so its difference from the gap at rest is noisy. A gap is at Γ. It passes over one filled level for every 20 anions, and up to as many empty ones that are spread over fewer than ten atoms. The optical permittivity is from r²SCAN in VASP.", "check_against_measurements": {"summary": "This method failed its check, against internal photoemission from one group on 12 channels and photoemission from seven groups on silicon. Between channels, a change in the insulator's conduction edge over the channel's valence edge was 0.68 eV off (root mean square), where 0.5 was allowed and predicting no change gives 0.70. A change of insulator was 0.69 eV off for electrons, against 0.64, and 0.87 for holes, against 0.92. Without silica, both were about twice as far off as predicting no change. Against internal photoemission, the conduction edges of insulators other than silica lay 0.5 eV too low on silicon, on average, and 0.5 eV too high on germanium. Barriers for holes were 0.7 eV too high on average, and Al₂O₃'s and HfO₂'s on silicon 0.9 to 2.3 eV too high. Nine of the alloy channels weren't compared, SiGe among them. The channel's gap, which the barrier for electrons subtracts, is unchecked, as are the density, the permittivity and the bonds.", "properties": {}}, "known_limit": "Where our DFT code holds a lanthanide's 4f shell in the core, it uses pslibrary's PAW files with an added f projector. That projector was set by agreement with VASP, so a repeat in VASP isn't wholly independent.", "caveats": ["The learned potential treated Sm as Y. DFT has Sm with its 4f shell in the core, so the edges leave out any 4f levels.", "By our own rule, a cell is partly crystallised if its cations' strongest Bragg peak is over half a perfect crystal's. Glassy ones have 0.15 to 0.4 of it, and some lie between.", "The hybrid's gaps of these glasses can miss those of real films by about 2 eV either way. Silica's is 9.9 eV against a measured 8.9 (Afanas'ev and Stesmans, 2000)."], "quench_ps": 14.1, "partly_crystallised": true, "density_g_cm3": 6.821, "optical_permittivity_zz": 4.083, "gap_ev": {"r2scan": 3.967, "hse06": 4.952, "dielectric_dependent_pbe0": 5.645, "dielectric_dependent_pbe0_with_vibrations": 5.311}, "cations": {"Sm": {"anions_around": 6.412, "median_bond_angstrom": 2.36}, "Ti": {"anions_around": 5.25, "median_bond_angstrom": 1.933}}, "largest_force_left_ev_angstrom": 0.027, "structure_from_learned_potential": {"lattice_angstrom": [[11.206, 0.0, 0.0], [0.0, 11.206, 0.0], [0.0, 0.0, 11.206]], "sites_fractional": [["O", 0.4083, 0.9693, 0.813], ["Sm", 0.6169, 0.3798, 0.0349], ["Sm", 0.0757, 0.459, 0.5551], ["Sm", 0.0949, 0.2382, 0.7288], ["O", 0.2196, 0.3152, 0.5826], ["O", 0.253, 0.3252, 0.8097], ["O", 0.0762, 0.0902, 0.5904], ["Sm", 0.1282, 0.6538, 0.0779], ["O", 0.7639, 0.4793, 0.1541], ["Sm", 0.5446, 0.933, 0.1373], ["O", 0.242, 0.8546, 0.6336], ["Ti", 0.5717, 0.9053, 0.8641], ["Sm", 0.7806, 0.8961, 0.6733], ["O", 0.9111, 0.0581, 0.3278], ["O", 0.3524, 0.8058, 0.145], ["O", 0.9518, 0.3125, 0.6103], ["O", 0.9163, 0.0589, 0.064], ["Sm", 0.0288, 0.9538, 0.2173], ["O", 0.8609, 0.31, 0.3461], ["O", 0.8631, 0.8475, 0.1764], ["O", 0.3978, 0.5122, 0.7809], ["Sm", 0.2996, 0.1274, 0.1775], ["O", 0.4902, 0.8011, 0.9582], ["Sm", 0.6779, 0.4148, 0.3386], ["O", 0.095, 0.5115, 0.9532], ["Sm", 0.2994, 0.8611, 0.3231], ["Sm", 0.9011, 0.4395, 0.0014], ["O", 0.3528, 0.2534, 0.3333], ["O", 0.1662, 0.0093, 0.0889], ["Sm", 0.7971, 0.6617, 0.2059], ["O", 0.9861, 0.3155, 0.1426], ["O", 0.7033, 0.7966, 0.5188], ["O", 0.3843, 0.4926, 0.5377], ["O", 0.9109, 0.673, 0.9916], ["Sm", 0.3666, 0.1662, 0.8747], ["Sm", 0.0301, 0.6421, 0.8063], ["Ti", 0.3523, 0.3893, 0.6821], ["O", 0.1831, 0.6155, 0.437], ["O", 0.726, 0.5994, 0.3825], ["Sm", 0.4664, 0.6451, 0.151], ["O", 0.0053, 0.5674, 0.211], ["O", 0.6678, 0.9873, 0.9717], ["O", 0.1432, 0.7831, 0.9075], ["Sm", 0.5325, 0.157, 0.3459], ["Sm", 0.3181, 0.451, 0.3475], ["Sm", 0.8054, 0.177, 0.192], ["Sm", 0.0883, 0.9335, 0.7215], ["O", 0.498, 0.5261, 0.3142], ["O", 0.6153, 0.2785, 0.2146], ["Sm", 0.787, 0.4069, 0.7073], ["O", 0.431, 0.0797, 0.5201], ["O", 0.7294, 0.2247, 0.7393], ["O", 0.1879, 0.0295, 0.334], ["O", 0.6694, 0.0365, 0.2579], ["O", 0.7719, 0.0373, 0.5325], ["Sm", 0.5597, 0.6467, 0.49], ["Sm", 0.5754, 0.6124, 0.8171], ["Ti", 0.051, 0.6638, 0.3506], ["O", 0.9519, 0.7858, 0.6725], ["O", 0.2851, 0.5417, 0.1506], ["O", 0.7326, 0.4726, 0.8819], ["O", 0.5062, 0.5433, 0.9986], ["O", 0.1185, 0.3633, 0.3607], ["Sm", 0.5973, 0.1598, 0.6232], ["Sm", 0.3128, 0.4342, 0.9681], ["Sm", 0.8059, 0.1387, 0.8883], ["Ti", 0.9862, 0.4021, 0.2833], ["O", 0.9266, 0.5379, 0.6786], ["O", 0.9005, 0.9768, 0.8184], ["O", 0.9565, 0.5325, 0.4214], ["O", 0.41, 0.7743, 0.4553], ["O", 0.4105, 0.0484, 0.036], ["O", 0.1254, 0.7753, 0.2466], ["O", 0.4599, 0.3032, 0.9648], ["O", 0.2395, 0.2571, 0.0466], ["O", 0.606, 0.9794, 0.711], ["Sm", 0.2494, 0.1499, 0.476], ["Sm", 0.8419, 0.6504, 0.5403], ["Sm", 0.8441, 0.8609, 0.9783], ["Sm", 0.0736, 0.1693, 0.0054], ["O", 0.1663, 0.0836, 0.8392], ["O", 0.1654, 0.5596, 0.6939], ["O", 0.963, 0.2717, 0.8738], ["O", 0.6386, 0.2695, 0.4701], ["O", 0.625, 0.7612, 0.1979], ["O", 0.934, 0.768, 0.3964], ["Sm", 0.7746, 0.9129, 0.366], ["Sm", 0.4308, 0.9074, 0.6201], ["O", 0.6735, 0.5503, 0.6316], ["Sm", 0.2973, 0.896, 0.969], ["O", 0.4528, 0.265, 0.7028], ["Sm", 0.3008, 0.6617, 0.6139], ["Sm", 0.9077, 0.1647, 0.4918], ["O", 0.4843, 0.7248, 0.6786], ["O", 0.427, 0.0044, 0.2759], ["O", 0.7712, 0.265, 0.0229], ["O", 0.6972, 0.7925, 0.8334]]}, "structure_after_r2scan": {"lattice_angstrom": [[11.364, 0.056, -0.17], [0.056, 11.466, 0.174], [-0.17, 0.174, 11.678]], "sites_fractional": [["O", 0.4103, 0.9679, 0.8178], ["Sm", 0.6181, 0.3852, 0.0398], ["Sm", 0.0777, 0.457, 0.5522], ["Sm", 0.0939, 0.2356, 0.7278], ["O", 0.2204, 0.3128, 0.5863], ["O", 0.2552, 0.3273, 0.8047], ["O", 0.0715, 0.0913, 0.5918], ["Sm", 0.1409, 0.6605, 0.0842], ["O", 0.767, 0.4857, 0.1612], ["Sm", 0.5582, 0.9401, 0.1322], ["O", 0.2399, 0.8446, 0.6538], ["Ti", 0.5684, 0.9042, 0.8671], ["Sm", 0.7717, 0.8932, 0.6757], ["O", 0.9117, 0.0549, 0.3355], ["O", 0.3217, 0.7875, 0.1329], ["O", 0.9491, 0.314, 0.6066], ["O", 0.9184, 0.0682, 0.0689], ["Sm", 0.0227, 0.9561, 0.2147], ["O", 0.8675, 0.3111, 0.3426], ["O", 0.8557, 0.8484, 0.1624], ["O", 0.4017, 0.5095, 0.7701], ["Sm", 0.301, 0.1299, 0.1752], ["O", 0.4946, 0.8145, 0.9757], ["Sm", 0.6823, 0.4144, 0.3428], ["O", 0.1098, 0.5172, 0.956], ["Sm", 0.2989, 0.8593, 0.3141], ["Sm", 0.9035, 0.4555, 0.0097], ["O", 0.3553, 0.254, 0.3297], ["O", 0.1654, 0.0133, 0.0911], ["Sm", 0.7945, 0.6673, 0.2222], ["O", 0.9905, 0.3202, 0.1483], ["O", 0.7022, 0.7933, 0.5211], ["O", 0.3825, 0.4869, 0.5364], ["O", 0.9161, 0.6619, 0.9879], ["Sm", 0.3705, 0.1689, 0.8757], ["Sm", 0.0422, 0.6381, 0.8048], ["Ti", 0.3501, 0.3885, 0.6806], ["O", 0.1763, 0.6131, 0.4355], ["O", 0.7228, 0.5989, 0.39], ["Sm", 0.4658, 0.6486, 0.1447], ["O", 0.0177, 0.562, 0.2124], ["O", 0.6652, 0.9891, 0.9625], ["O", 0.1291, 0.7923, 0.9088], ["Sm", 0.5355, 0.1526, 0.3458], ["Sm", 0.321, 0.4515, 0.3434], ["Sm", 0.8108, 0.1839, 0.1939], ["Sm", 0.0825, 0.9328, 0.7248], ["O", 0.4999, 0.5285, 0.3154], ["O", 0.6172, 0.2823, 0.2168], ["Sm", 0.7987, 0.4027, 0.7189], ["O", 0.4244, 0.082, 0.5159], ["O", 0.737, 0.2178, 0.7317], ["O", 0.1909, 0.0281, 0.3298], ["O", 0.6747, 0.0429, 0.2544], ["O", 0.7592, 0.0306, 0.529], ["Sm", 0.5582, 0.6465, 0.4891], ["Sm", 0.5808, 0.6061, 0.8117], ["Ti", 0.0484, 0.6572, 0.3449], ["O", 0.9477, 0.7852, 0.6734], ["O", 0.2924, 0.536, 0.1523], ["O", 0.7361, 0.4761, 0.886], ["O", 0.5012, 0.5497, 0.9922], ["O", 0.1202, 0.3536, 0.3649], ["Sm", 0.5923, 0.1612, 0.6232], ["Sm", 0.3124, 0.439, 0.9604], ["Sm", 0.8003, 0.1358, 0.8934], ["Ti", 0.9917, 0.4002, 0.2848], ["O", 0.9359, 0.5346, 0.6773], ["O", 0.8976, 0.9761, 0.8192], ["O", 0.9538, 0.5277, 0.4106], ["O", 0.3998, 0.7768, 0.4604], ["O", 0.4083, 0.0512, 0.0385], ["O", 0.1161, 0.7737, 0.251], ["O", 0.4659, 0.3059, 0.9609], ["O", 0.2455, 0.2602, 0.0365], ["O", 0.5991, 0.9801, 0.7151], ["Sm", 0.2408, 0.1569, 0.4676], ["Sm", 0.845, 0.6489, 0.5412], ["Sm", 0.852, 0.8466, 0.9692], ["Sm", 0.072, 0.1793, 0.0034], ["O", 0.1669, 0.082, 0.8451], ["O", 0.1712, 0.5511, 0.6937], ["O", 0.9581, 0.2802, 0.8669], ["O", 0.6552, 0.2579, 0.467], ["O", 0.6177, 0.766, 0.2167], ["O", 0.9241, 0.7572, 0.3824], ["Sm", 0.7727, 0.9129, 0.3708], ["Sm", 0.4233, 0.9083, 0.6242], ["O", 0.679, 0.5481, 0.6346], ["Sm", 0.2888, 0.9043, 0.9677], ["O", 0.4516, 0.267, 0.7035], ["Sm", 0.3039, 0.6578, 0.6124], ["Sm", 0.8916, 0.1685, 0.4944], ["O", 0.4885, 0.7248, 0.6755], ["O", 0.4329, 0.9972, 0.2688], ["O", 0.7732, 0.2694, 0.0223], ["O", 0.6907, 0.7912, 0.8389]]}, "run_times": ["r²SCAN and HSE06 on the channel's crystal in our DFT code (8 atoms): 26 s on 16 vCPUs (Intel Xeon).", "melt, quench and vibrations of the glass with PET-MAD, 6 runs (97 atoms): 1,879 to 2,250 s each on 4 vCPUs (AMD EPYC).", "r²SCAN relaxation of the glass in our DFT code, 6 runs (97 atoms): 173 to 703 s each on 16 vCPUs (AMD EPYC, Intel Xeon).", "levels of the glass in our DFT code, once with HSE06 and twice with dielectric-dependent PBE0, 6 runs (97 atoms): 333 to 604 s each on 16 vCPUs (AMD EPYC, Intel Xeon).", "melt and quench of the insulator on the channel with PET-MAD, 10 runs (206 atoms): 610 to 1,361 s each on 16 vCPUs (AMD EPYC, Intel Xeon).", "r²SCAN relaxation of the stack in our DFT code, 10 runs (206 atoms): 108 to 356 s each on 16 vCPUs (AMD EPYC, Intel Xeon)."]}